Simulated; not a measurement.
{"formula": "YPSe2S2", "space_group": "P-1", "property": "effective masses", "method": {"name": "r²SCAN+rVV10 without spin–orbit coupling or phonons, as the bare bands' conductivity masses, averaged over each edge's carriers at 300 K", "program": "The DFT code and BoltzTraP2 26.3.1", "known_error": "In our tests against HSE06 with spin–orbit coupling, r²SCAN's mean masses were 8% off for the electrons of 12 semiconductors and 13% off for the holes of nine, which were mostly too light."}, "notes": ["A carrier's mass is the harmonic mean over directions.", "The distance to the next band is the least at one k-point, among the states within 0.1 eV of the edge.", "Coordinates of k are in the reciprocal axes of the conventional cell.", "The remaining notes are on the crystal's structure and ground state.", "The gap in r²SCAN+rVV10 is typically 20 to 30% too narrow, by our tests."], "caution": "The crystal's structure or ground state is in some doubt; see the notes after the results.", "values": {"electron_mass_mₑ": 0.93, "electron_masses_by_direction_mₑ": {"at 12° from [110]": 0.57, "at 18° from [1−1−1]": 0.83, "at 23° from [101]": 3.5}, "electron_mass_within_layers_mₑ": 0.72, "electron_density_of_states_mass_mₑ": 1.6, "effective_density_of_conduction_states_at_300_K_per_cm3": 5.3e+19, "conduction_bottom_at": "near k = (0.1, 0.01, 0.28)", "distance_to_the_next_conduction_band_eV": 0.48, "hole_mass_mₑ": 2.1, "hole_masses_by_direction_mₑ": {"at 4° from the normal to the ac plane": 1.4, "at 13° from a": 2.1, "at 13° from the normal to the ab plane": 3.4}, "hole_mass_within_layers_mₑ": 1.7, "hole_density_of_states_mass_mₑ": 3.0, "effective_density_of_valence_states_at_300_K_per_cm3": 1.3e+20, "valence_top_at": "near k = (−0.46, 0.01, 0.21)", "distance_to_the_next_valence_band_eV": 0.09}, "structure": {"cell": {"a": 6.529, "b": 6.708, "c": 7.061, "alpha": 87.33, "beta": 88.65, "gamma": 82.36}, "sites": [["Y", "2i", 0.2104, 0.2001, 0.0619], ["P", "2i", 0.3, 0.7634, 0.7973], ["Se", "2i", 0.1113, 0.5172, 0.7576], ["Se", "2i", 0.4324, 0.26, 0.3892], ["S", "2i", 0.0848, 0.0139, 0.7453], ["S", "2i", 0.3862, 0.7753, 0.0767]], "relaxed_in": "r²SCAN+rVV10", "starting_structure": "a calculated one from the Open Quantum Materials Database"}, "ground_state": {"method": "r²SCAN+rVV10", "program": "dft", "energy_above_hull_meV_per_atom": 12, "magnetic_order": "none"}, "notes_on_the_results": {"notes": ["The remaining notes are on the crystal's structure and ground state.", "Another structure of this formula, one from OQMD in space group P-1 too but with its atoms arranged differently, lies 8 meV per atom below the crystal."]}, "run_times": {"this_property": ["r²SCAN+rVV10 single point with band energies, 5 runs (12 atoms, 36 k-points): from 10 s (bands at 85 k-points) to 20 s (bands at 320 k-points) on 16 vCPUs (AMD EPYC), summing to 80 s.", "r²SCAN+rVV10 single point with band energies (12 atoms, 36 k-points, bands at 2 k-points): 8 s on 4 vCPUs (AMD EPYC).", "BoltzTraP2, band interpolation and Boltzmann transport (12 atoms, 4 bands, 586 irreducible k-points): 4 s on 4 vCPUs (AMD EPYC).", "Together these used 22 vCPU-minutes."]}}